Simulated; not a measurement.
{"formula": "CoSi", "space_group": "P2_13", "property": "the elastic constants, and the bulk, shear and Young's moduli, in a hybrid", "method": {"name": "small strains in a hybrid, starting from the crystal as relaxed in B3LYP", "program": "dft", "run_in": "B3LYP", "as_run": ["The DFT code strained the relaxed crystal in B3LYP. Its stresses are corrected for a coarse k-mesh by runs of r²SCAN. r²SCAN has next to no gap there, so that correction is rough. With unscreened exchange a metal's shear constants may be further off."], "in_general": "The crystal is strained slightly along each independent direction, in the hybrid that relaxed it and its own magnetic order. Each cell's atoms are relaxed on a coarse k-mesh, and r²SCAN's change of stress on a fine one corrects for that, except in a magnetic or correlated insulator, or where a strain nearly closes r²SCAN's gap. The moduli are Hill's means at 0 K. The DFT code relaxes the crystal and each strained cell's atoms, and gives the stresses. Our own scripts combine them and fit the constants.", "caveats": ["Those differ slightly, which adds to the error of any difference between the runs, and can by itself fail a check."]}, "caution": "Some of these results are doubtful; see the notes after them.", "structure": {"cell": {"a": 4.422}, "sites": [["Co", "4a", 0.1098, 0.1098, 0.1098], ["Si", "4a", 0.409, 0.409, 0.409]], "relaxed_in": "B3LYP", "starting_structure": "a measured one from the Crystallography Open Database"}, "values": {"bulk_modulus_in_GPa": 198, "shear_modulus_in_GPa": 109, "Young's_modulus_in_GPa": 275}, "notes_on_the_results": {"notes": ["The DFT code strained the relaxed crystal in B3LYP. Its stresses are corrected for a coarse k-mesh by runs of r²SCAN. r²SCAN has next to no gap there, so that correction is rough. With unscreened exchange a metal's shear constants may be further off.", "Elastic constants in GPa (atoms relaxed under strains of about 2%): C₁₁ = 321, C₁₂ = 136, C₄₄ = 121.", "A polycrystal, by Hill's mean: bulk modulus 198 GPa, shear modulus 109 GPa, Young's modulus 275 GPa, Poisson's ratio 0.27.", "With 250 k-points on the coarse mesh in place of 128, the bulk and shear moduli are 198 and 109 GPa, and single strains' stiffnesses move by up to 1%.", "Held at the hybrid's lattice and not its own, and with its atoms relaxed, r²SCAN gives a bulk modulus of 216 GPa and a shear modulus of 121 GPa."], "on_the_method": {"caveats": ["With 250 k-points on the coarse mesh in place of 128, the bulk and shear moduli are 198 and 109 GPa, and single strains' stiffnesses move by up to 1%."]}}, "run_times": {"this_calculation": ["r²SCAN relaxation in a fixed cell for the elastic constants, 3 runs (8 atoms, 15×15×15 k-mesh, 5 steps): 29 s to 4.0 min each on 16 vCPUs, summing to 6.8 min.", "B3LYP relaxation in a fixed cell for the elastic constants, 2 runs (8 atoms, 128 k-points): 2.0 min (5 steps) and 3.7 min (6 steps) on 16 vCPUs.", "r²SCAN single point for the elastic constants, 4 runs (8 atoms): from 7 s (128 k-points) to 11 s (250 k-points) on 4 vCPUs (Intel Xeon), summing to 36 s.", "r²SCAN single point for the elastic constants, 2 runs (8 atoms, 15×15×15 k-mesh): 41 to 52 s each on 16 vCPUs.", "B3LYP single point for the elastic constants, 2 runs (8 atoms, 250 k-points): 87 to 97 s each on 16 vCPUs (Intel Xeon).", "Together these used 4.6 vCPU-hours."]}}